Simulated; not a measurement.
{"formula": "NbPtCuZn", "space_group": "F-43m", "property": "optical response and colour of a metal", "method": {"name": "r²SCAN", "program": "dft", "known_error": "In our tests on 21 metals, its reflectance near 633 nm missed the measured one by 4 percentage points in the median, but by 19 to 28 in copper, TiN and AuAl₂, and in an earlier test by 38 in VN."}, "notes": ["The spectrum is that of independent particles, without local fields or spin–orbit coupling. The free electrons' damping isn't calculated, but taken as 0.1 eV. The transitions between bands are smeared by 0.1 eV, and their lifetimes, which would smooth peaks and dips, are left out.", "A reflectance is a flat surface's at normal incidence, and the colour is that of its mirror reflection in daylight. They and ε are means over polarisations. The film is free-standing and has that mean ε, and the sunlight is AM1.5G. The sphere is far smaller than the wavelength, and a value for a range is a mean over photon energy. The dip is the lowest clear local minimum from 390 to 750 nm, and its place is only rough.", "r²SCAN puts the filled d bands of Cu too high, so any transitions from them begin too low, in a true metal by some tenths of an eV.", "The lowest plasmon is taken as the first energy at which ε₁ rises through zero with an ε₂ under 2, or under 5 if that zero is sharp. The strongest peak of energy loss can lie far higher. Over 8 eV ε₁ often grazes zero, so the plasmon can be many eV wide, and another zero could have counted. Its energy hasn't been tested against measurement."], "structure": {"cell": {"a": 6.177}, "sites": [["Nb", "4a", 0, 0, 0], ["Pt", "4c", 0.25, 0.25, 0.25], ["Cu", "4d", 0.75, 0.75, 0.75], ["Zn", "4b", 0.5, 0.5, 0.5]], "relaxed_in": "r²SCAN", "starting_structure": "a calculated one from the Open Quantum Materials Database"}, "values": {"unscreened_plasma_energy_of_free_electrons_eV": 1.52, "lowest_plasmon_eV": 14.6, "interband_onset_eV": 0.46, "reflectance_percent": {"450 nm": 46, "550 nm": 55, "633 nm": 61, "650 nm": 63}, "permittivity_at_633_nm": {"ε1": -4.6, "ε2": 25}, "dip_in_reflectance": {"wavelength_nm": 570, "reflectance_percent": 52}, "interband_ε2": {"0.5 eV": 2.1, "0.75 eV": 17, "1 eV": 21, "1.25 eV": 35, "1.5 eV": 49, "2 eV": 23, "3 eV": 12, "5 eV": 10}, "plasmonic_quality_−ε1/ε2_at_633_nm": 0.19, "colour_CIELAB": {"L*": 79, "a*": -2, "b*": 8, "C*": 9}, "sunlight_absorbed_by_an_opaque_piece_percent": 43, "daylight_through_a_10_nm_film_percent": 20, "absorption_of_a_small_sphere_in_water_um2_per_um3": {"400 to 700 nm": 14, "700 to 1350 nm": 2.1}, "mean_interband_ε2_from_800_to_2500_nm": 26}, "ground_state": {"method": "r²SCAN", "program": "dft", "energy_above_hull_meV_per_atom": 82, "magnetic_order": "none"}, "notes_on_the_results": {"notes": ["The mean ε₁ first rises through zero at 0.23 eV, but with an ε₂ of 17 that is too damped to count as a plasmon. The lowest zero that is sharp, or has little loss, is the plasmon at 14.60 eV.", "Up to 8 eV, the mean ε₂ of the transitions between bands has local peaks of 50 at 1.5 eV and 22 at 4.3 eV. It first reaches 1 at 0.46 eV. A clear window, in which it stays under 1 just above the plasmon, is looked for only where the plasmon lies under 5 eV.", "Between 0.5 and 5 eV, a small sphere of it in water absorbs with its most prominent peak at 3.00 eV, where its cross-section for each volume is 22 μm² per μm³ and ε is 2.4 + 12i. By 5 eV that cross-section has risen further, to 52. The sphere's plasmon needs ε₁ near −3.5 and a small ε₂."]}, "run_times": {"this_property": ["r²SCAN single point with independent-particle optics (4 atoms, 1,024 k-points, 61 bands, k·p interpolation between the k-points): 26 s on 4 vCPUs (AMD EPYC)."]}}